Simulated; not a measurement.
{"material": "amorphous Hf₇₅Mg₂₅ oxide", "family": "amorphous high-κ oxides", "design": {"base": "Hf", "second": "Mg", "second_percent": 25, "third": null, "third_percent": 0, "fourth": null, "fourth_percent": 0, "nitrogen": 0}, "nominal_atomic_percent": {"Hf": 27.27, "Mg": 9.09, "O": 63.64}, "method": "One cell of this glass, which learned potentials quenched from the melt and DFT then relaxed. One cell's values scatter about the glass's. Springs kept the hot anions from pairing. So fast a quench leaves more disorder than a real glass has, and the composition may really crystallise or unmix. VASP then calculated the cells in r²SCAN+rVV10 at one k-point, without spin. A cell counts as relaxed if no force is over 0.15 eV/Å. A learned potential proposes how the ions follow a strain or a field, and directions in which it slides are pinned. That can leave one cell's modulus a fifth too high. The moduli are Voigt's averages, an upper bound. Neighbours are counted within 1.32 times the cation's usual distance to its three nearest anions, and their means are over the cations. The mean bond length averages each kind of bond's median. The formation energy is from the elements' crystals and molecules, whose runs had their own cutoff and k-meshes, with no correction. The electrons' responses are plain r²SCAN's. The spectrum is of independent electrons on a finer mesh, with the empty bands raised by HSE06's shift. Tauc's line is fitted where α is 30,000 to 200,000 per cm, and no gap is given where it ends well below the cells' lowest transitions. The index is at 633 nm, from ε∞ in a finite field, with that spectrum's dispersion.", "check_against_measurements": {"summary": "Against measurements on dense films and bulk glasses of oxides and oxynitrides, this method's mean error, and its root-mean-square error in a change, were: density 1% low and 5% (45 cases); Young's modulus 18% low and 21% (29 cases); index 1% high and 3% (34 cases); dielectric constant κ 3% low and 37% (76 cases); Tauc gap 13% low and 23% (31 cases, and 1 with no value). Over amorphous materials of all sorts, they were 1% high and 2% for 50 bond lengths, and 1% high and 13% for 53 coordination numbers. No formation energy or thermal conductivity was compared.", "properties": {"density": {"bar": "met", "least_change_taken_as_resolved": "12%"}, "Young's modulus": {"bar": "missed, with an error in a change of 21% (23% among films), against a bar of 11% and 64% for predicting no change", "least_change_taken_as_resolved": "26%"}, "refractive index": {"bar": "missed, with an error in a change of 4.1% among films, against a bar of 3.5% and 19% for predicting no change", "least_change_taken_as_resolved": "7%"}, "dielectric constant κ": {"bar": "missed, with an error in a change of 37% (45% among films), against a bar of 15% and 90% for predicting no change", "least_change_taken_as_resolved": "57%"}, "Tauc gap": {"bar": "missed, with an error in a change of 23%, against a bar of 9% and 39% for predicting no change", "least_change_taken_as_resolved": "26%"}, "mean bond length": {"bar": "missed, with an error in a change of 2.7% among films, against a bar of 2% and 22% for predicting no change", "least_change_taken_as_resolved": "4%"}, "mean coordination number": {"bar": "missed, with an error in a change of 13% (15% among films), against a bar of 10% and 69% for predicting no change", "least_change_taken_as_resolved": "17%"}}}, "atoms_in_the_cell": {"Hf": 27, "Mg": 9, "O": 63}, "density_g_per_cm3": 8.34, "youngs_modulus_gpa": 160.509, "mean_coordination": 6.111, "mean_bond_length_angstrom": 2.104, "formation_energy_ev_per_atom": -3.588, "static_dielectric_constant": 17.96, "refractive_index": 2.012, "tauc_gap_ev": 5.692, "bulk_modulus_gpa": 141.677, "shear_modulus_gpa": 61.208, "electronic_dielectric_constant": 3.939, "hse06_gap_between_levels_at_gamma_ev": 5.394, "failures": [], "structure_from_the_learned_potential": {"cubic_cell_side_angstrom": 10.661, "positions_angstrom": {"Hf": [[3.763, 0.694, 7.358], [9.023, 5.425, 3.027], [9.035, 2.441, 9.033], [8.8, 7.547, 5.567], [9.954, 5.903, 0.176], [0.851, 5.366, 5.846], [3.924, 8.481, 4.709], [6.239, 9.533, 7.673], [6.225, 3.561, 3.985], [6.643, 2.35, 7.12], [8.452, 8.687, 2.453], [0.715, 2.767, 2.884], [1.034, 2.128, 6.364], [1.106, 10.639, 8.87], [3.032, 3.625, 8.407], [3.685, 4.669, 1.403], [1.221, 7.057, 3.065], [0.605, 10.031, 5.003], [0.087, 7.661, 8.257], [6.788, 4.334, 0.115], [5.703, 5.716, 6.992], [5.332, 9.808, 1.963], [5.697, 7.544, 10.153], [2.41, 8.165, 0.211], [3.384, 7.478, 7.729], [8.178, 1.293, 1.798], [5.338, 1.454, 10.245]], "Mg": [[6.067, 6.619, 2.483], [8.42, 10.139, 10.06], [9.111, 10.353, 7.045], [3.479, 1.38, 3.194], [0.544, 10.32, 1.515], [8.473, 5.393, 8.042], [2.498, 1.941, 0.419], [6.142, 0.52, 4.574], [9.069, 2.544, 4.986]], "O": [[9.547, 1.855, 3.138], [5.602, 0.607, 6.484], [4.826, 2.458, 8.262], [9.998, 9.622, 8.836], [4.401, 8.812, 0.49], [3.026, 2.362, 6.467], [10.006, 7.148, 1.906], [1.643, 6.741, 7.112], [5.237, 1.989, 3.609], [6.611, 5.377, 8.938], [4.068, 9.301, 6.683], [5.446, 5.886, 0.676], [1.621, 8.748, 2.044], [1.751, 0.114, 6.816], [0.881, 6.938, 10.1], [4.88, 8.007, 3.075], [7.81, 7.074, 3.7], [2.604, 3.905, 10.35], [1.688, 10.103, 10.649], [0.909, 1.548, 1.396], [5.141, 4.902, 2.994], [6.64, 0.329, 0.607], [4.411, 10.298, 3.844], [1.271, 3.961, 7.366], [9.096, 1.378, 0.025], [9.906, 6.253, 6.917], [1.974, 8.765, 8.588], [7.652, 9.159, 6.242], [10.594, 4.537, 2.067], [10.064, 0.874, 5.768], [9.153, 6.877, 9.322], [5.801, 3.962, 6.004], [7.284, 3.059, 1.838], [9.311, 9.927, 1.221], [0.265, 3.457, 4.975], [2.636, 1.452, 9.077], [1.566, 1.082, 4.164], [7.081, 8.921, 9.37], [2.5, 6.357, 1.598], [7.482, 6.366, 6.452], [4.101, 0.827, 1.182], [4.458, 6.895, 5.841], [7.292, 1.943, 5.231], [4.994, 3.353, 0.382], [9.22, 4.268, 9.845], [10.259, 6.37, 4.412], [0.06, 1.671, 8.21], [7.802, 0.732, 8.076], [8.171, 4.207, 4.244], [7.21, 10.328, 3.039], [3.686, 7.07, 9.67], [4.906, 10.587, 8.929], [2.069, 5.765, 4.361], [2.73, 3.184, 2.412], [8.407, 3.407, 7.301], [9.816, 9.128, 3.942], [6.797, 8.227, 1.324], [5.488, 7.641, 8.047], [6.987, 2.652, 9.569], [3.857, 5.302, 7.825], [10.329, 8.782, 6.448], [8.064, 5.608, 1.225], [1.94, 8.489, 4.571]]}}, "structure_relaxed_by_dft": {"cubic_cell_side_angstrom": 10.638, "positions_angstrom": {"Hf": [[3.75, 0.675, 7.336], [8.989, 5.406, 3.013], [9.019, 2.44, 9.011], [8.786, 7.533, 5.542], [9.939, 5.896, 0.176], [0.846, 5.358, 5.832], [3.91, 8.452, 4.696], [6.225, 9.509, 7.653], [6.212, 3.546, 3.977], [6.621, 2.342, 7.099], [8.427, 8.659, 2.439], [0.724, 2.773, 2.882], [1.032, 2.12, 6.338], [1.106, 10.615, 8.853], [3.027, 3.612, 8.38], [3.682, 4.672, 1.396], [1.204, 7.044, 3.054], [0.598, 10.002, 4.997], [0.087, 7.649, 8.24], [6.767, 4.315, 0.12], [5.692, 5.705, 6.979], [5.311, 9.794, 1.957], [5.697, 7.513, 10.127], [2.417, 8.147, 0.215], [3.375, 7.457, 7.713], [8.159, 1.274, 1.803], [5.315, 1.448, 10.221]], "Mg": [[6.057, 6.603, 2.48], [8.395, 10.135, 10.033], [9.087, 10.331, 7.031], [3.468, 1.379, 3.197], [0.54, 10.31, 1.502], [8.455, 5.383, 8.023], [2.496, 1.955, 0.43], [6.127, 0.509, 4.559], [9.048, 2.529, 4.968]], "O": [[9.532, 1.847, 3.128], [5.591, 0.602, 6.466], [4.817, 2.452, 8.247], [9.976, 9.605, 8.821], [4.392, 8.79, 0.488], [3.026, 2.356, 6.456], [9.96, 7.141, 1.893], [1.636, 6.715, 7.108], [5.235, 1.97, 3.58], [6.598, 5.385, 8.935], [4.066, 9.28, 6.656], [5.423, 5.86, 0.687], [1.605, 8.74, 2.052], [1.743, 0.104, 6.796], [0.885, 6.925, 10.073], [4.873, 7.988, 3.061], [7.784, 7.051, 3.685], [2.604, 3.906, 10.328], [1.682, 10.075, 10.629], [0.903, 1.555, 1.387], [5.129, 4.894, 3.001], [6.622, 0.327, 0.6], [4.389, 10.271, 3.842], [1.267, 3.948, 7.348], [9.066, 1.383, 0.028], [9.881, 6.244, 6.896], [1.978, 8.754, 8.565], [7.64, 9.138, 6.225], [10.588, 4.548, 2.065], [10.032, 0.876, 5.756], [9.134, 6.862, 9.292], [5.783, 3.946, 5.996], [7.271, 3.055, 1.846], [9.287, 9.914, 1.218], [0.265, 3.456, 4.955], [2.64, 1.446, 9.067], [1.565, 1.096, 4.173], [7.071, 8.904, 9.35], [2.495, 6.359, 1.587], [7.464, 6.348, 6.418], [4.085, 0.815, 1.185], [4.453, 6.874, 5.829], [7.275, 1.929, 5.212], [4.98, 3.335, 0.398], [9.215, 4.261, 9.82], [10.235, 6.349, 4.392], [0.064, 1.664, 8.191], [7.785, 0.726, 8.066], [8.155, 4.195, 4.244], [7.187, 10.298, 3.03], [3.687, 7.047, 9.648], [4.9, 10.56, 8.903], [2.075, 5.76, 4.355], [2.731, 3.179, 2.406], [8.384, 3.405, 7.285], [9.774, 9.089, 3.95], [6.783, 8.195, 1.305], [5.48, 7.623, 8.027], [6.968, 2.643, 9.542], [3.853, 5.292, 7.819], [10.308, 8.767, 6.437], [8.039, 5.593, 1.211], [1.924, 8.465, 4.567]]}}, "run_times": ["melt and quench on the learned potential PET-MAD-S 1.6 (with VASP's single points, to correct its pressure), 6 runs (99 atoms): 5,594 to 7,441 s each on 4 vCPUs (AMD EPYC).", "r²SCAN+rVV10 relaxation in VASP, 6 runs (99 atoms): 330 to 657 s each on 16 vCPUs (AMD EPYC).", "r²SCAN response to a field in VASP, 4 runs (99 atoms): 709 to 1,779 s each on 16 vCPUs (AMD EPYC, Intel Xeon).", "r²SCAN+rVV10 force constants in VASP, 4 runs (99 atoms): 484 to 889 s each on 16 vCPUs (AMD EPYC, Intel Xeon).", "r²SCAN+rVV10 elastic constants in VASP, 6 runs (99 atoms): 837 to 1,225 s each on 16 vCPUs (AMD EPYC).", "HSE06 levels in VASP, 4 runs (99 atoms): 158 to 267 s each on 16 vCPUs (AMD EPYC, Intel Xeon).", "r²SCAN optical spectrum in VASP, 4 runs (99 atoms): 450 to 734 s each on 16 vCPUs (AMD EPYC, Intel Xeon)."]}